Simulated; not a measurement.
{"material": "amorphous Ga₀.₉Hf₀.₁O₁.₁₃N₀.₂₈ on In₂AsP", "family": "amorphous insulators on silicon, germanium and other cubic channels", "design": {"channel": "In2AsP", "host": "Ga", "guest": "Hf", "share": 0.1, "nitrogen": 0.2}, "what": "one cell of amorphous Ga₀.₉Hf₀.₁O₁.₁₃N₀.₂₈", "formula": "Ga46Hf5N14O58", "method": "Quenched from the melt with the learned potential PET-MAD, which also gave the vibrations, and relaxed with its cell in r²SCAN (our DFT code). The gap with vibrations is from one snapshot, so its difference from the gap at rest is noisy. A gap is at Γ. It passes over one filled level for every 20 anions, and up to as many empty ones that are spread over fewer than ten atoms. The optical permittivity is from r²SCAN in VASP.", "check_against_measurements": {"summary": "This method failed its check, against internal photoemission from one group on 12 channels and photoemission from seven groups on silicon. Between channels, a change in the insulator's conduction edge over the channel's valence edge was 0.68 eV off (root mean square), where 0.5 was allowed and predicting no change gives 0.70. A change of insulator was 0.69 eV off for electrons, against 0.64, and 0.87 for holes, against 0.92. Without silica, both were about twice as far off as predicting no change. Against internal photoemission, the conduction edges of insulators other than silica lay 0.5 eV too low on silicon, on average, and 0.5 eV too high on germanium. Barriers for holes were 0.7 eV too high on average, and Al₂O₃'s and HfO₂'s on silicon 0.9 to 2.3 eV too high. Nine of the alloy channels weren't compared, SiGe among them. The channel's gap, which the barrier for electrons subtracts, is unchecked, as are the density, the permittivity and the bonds.", "properties": {}}, "caveats": ["By our own rule, a cell is partly crystallised if its cations' strongest Bragg peak is over half a perfect crystal's. Glassy ones have 0.15 to 0.4 of it, and some lie between.", "The hybrid's gaps of these glasses can miss those of real films by about 2 eV either way. Silica's is 9.9 eV against a measured 8.9 (Afanas'ev and Stesmans, 2000)."], "quench_ps": 13.8, "partly_crystallised": false, "density_g_cm3": 5.275, "optical_permittivity_zz": 3.709, "gap_ev": {"r2scan": 2.193, "hse06": 3.122, "dielectric_dependent_pbe0": 4.02, "dielectric_dependent_pbe0_with_vibrations": 3.73}, "cations": {"Ga": {"anions_around": 4.283, "median_bond_angstrom": 1.897}, "Hf": {"anions_around": 6.0, "median_bond_angstrom": 2.121}}, "largest_force_left_ev_angstrom": 0.051, "structure_from_learned_potential": {"lattice_angstrom": [[11.827, 0.0, 0.0], [0.0, 11.827, 0.0], [0.0, 0.0, 11.827]], "sites_fractional": [["O", 0.9968, 0.6793, 0.4034], ["O", 0.2137, 0.6248, 0.4622], ["N", 0.0903, 0.0649, 0.9419], ["O", 0.7684, 0.3028, 0.4329], ["Ga", 0.2191, 0.1161, 0.8653], ["O", 0.2429, 0.6333, 0.1281], ["Ga", 0.3911, 0.3183, 0.5264], ["O", 0.7611, 0.951, 0.2833], ["Ga", 0.8811, 0.2186, 0.5557], ["O", 0.9157, 0.7784, 0.1406], ["O", 0.3382, 0.6398, 0.9199], ["O", 0.8674, 0.2051, 0.9259], ["Ga", 0.3531, 0.6555, 0.3877], ["N", 0.7136, 0.8654, 0.0311], ["Ga", 0.5644, 0.932, 0.7855], ["N", 0.5338, 0.0676, 0.7142], ["Ga", 0.9552, 0.6831, 0.0111], ["Ga", 0.2297, 0.5046, 0.5763], ["Ga", 0.8644, 0.7403, 0.4819], ["Ga", 0.6084, 0.2581, 0.4067], ["Ga", 0.4014, 0.5832, 0.1411], ["Hf", 0.1601, 0.0925, 0.1066], ["Ga", 0.3316, 0.52, 0.813], ["Ga", 0.5019, 0.5771, 0.6104], ["O", 0.0349, 0.2112, 0.1468], ["Ga", 0.1363, 0.5095, 0.1201], ["Ga", 0.2264, 0.9213, 0.3239], ["O", 0.5746, 0.7993, 0.2281], ["Ga", 0.9904, 0.4323, 0.6643], ["O", 0.8814, 0.0488, 0.0831], ["N", 0.4312, 0.5627, 0.2949], ["Ga", 0.1203, 0.2855, 0.2649], ["O", 0.1396, 0.8901, 0.4466], ["N", 0.0141, 0.2814, 0.6226], ["Hf", 0.3191, 0.313, 0.0193], ["O", 0.28, 0.0059, 0.7707], ["Ga", 0.4837, 0.6999, 0.8709], ["Ga", 0.3273, 0.1729, 0.3081], ["O", 0.9683, 0.8311, 0.5567], ["O", 0.5601, 0.2907, 0.5639], ["O", 0.6402, 0.6391, 0.8651], ["O", 0.2266, 0.3619, 0.5096], ["Ga", 0.2101, 0.9188, 0.652], ["Ga", 0.5512, 0.3601, 0.9169], ["N", 0.7661, 0.2217, 0.6674], ["O", 0.3523, 0.0188, 0.321], ["O", 0.2638, 0.2566, 0.866], ["N", 0.807, 0.3284, 0.1484], ["O", 0.4096, 0.4238, 0.1252], ["O", 0.2276, 0.8623, 0.9765], ["O", 0.3274, 0.7985, 0.3221], ["Ga", 0.3884, 0.0678, 0.6657], ["Ga", 0.8176, 0.9138, 0.1385], ["O", 0.6441, 0.5244, 0.6371], ["O", 0.8786, 0.5158, 0.3196], ["O", 0.3499, 0.9332, 0.5793], ["O", 0.154, 0.4487, 0.2642], ["O", 0.1947, 0.4175, 0.0158], ["N", 0.2552, 0.2273, 0.1742], ["Ga", 0.6776, 0.371, 0.6417], ["O", 0.7508, 0.8789, 0.4956], ["Ga", 0.8603, 0.6488, 0.2285], ["Ga", 0.8576, 0.4614, 0.0567], ["Ga", 0.7164, 0.8275, 0.6392], ["O", 0.6254, 0.4495, 0.0234], ["Ga", 0.4494, 0.4074, 0.2822], ["Hf", 0.7906, 0.58, 0.7679], ["Ga", 0.6502, 0.6009, 0.0178], ["O", 0.7667, 0.5864, 0.1161], ["O", 0.4413, 0.6171, 0.7453], ["N", 0.4861, 0.8593, 0.9021], ["O", 0.9682, 0.5725, 0.744], ["N", 0.9357, 0.9097, 0.8779], ["O", 0.511, 0.6694, 0.0511], ["O", 0.7962, 0.6946, 0.6279], ["Hf", 0.1526, 0.2123, 0.5472], ["O", 0.6477, 0.1098, 0.4629], ["Ga", 0.9293, 0.0609, 0.9222], ["Ga", 0.5668, 0.8331, 0.0703], ["Ga", 0.0844, 0.9011, 0.9224], ["Ga", 0.8008, 0.3028, 0.8171], ["O", 0.5617, 0.8209, 0.6604], ["N", 0.1994, 0.5226, 0.7305], ["O", 0.778, 0.7153, 0.3511], ["Ga", 0.6706, 0.8302, 0.3447], ["Ga", 0.2276, 0.7089, 0.995], ["O", 0.6452, 0.3427, 0.8003], ["Ga", 0.7761, 0.0268, 0.4225], ["O", 0.8282, 0.4288, 0.6889], ["N", 0.4323, 0.2742, 0.3761], ["Ga", 0.7954, 0.8397, 0.9005], ["O", 0.7229, 0.903, 0.775], ["O", 0.3082, 0.0798, 0.002], ["O", 0.6069, 0.3545, 0.2735], ["Ga", 0.105, 0.6448, 0.7617], ["Ga", 0.8416, 0.3605, 0.3087], ["O", 0.3954, 0.469, 0.5723], ["Ga", 0.4678, 0.8405, 0.5385], ["O", 0.0533, 0.5082, 0.5438], ["N", 0.9116, 0.086, 0.4695], ["Ga", 0.4501, 0.8918, 0.277], ["O", 0.4103, 0.4138, 0.8931], ["O", 0.5421, 0.249, 0.0292], ["Hf", 0.0401, 0.5083, 0.3804], ["O", 0.0887, 0.7088, 0.9148], ["Ga", 0.64, 0.3279, 0.1241], ["O", 0.4379, 0.9141, 0.1188], ["O", 0.1564, 0.7706, 0.6632], ["O", 0.9935, 0.3361, 0.3552], ["Ga", 0.1048, 0.7448, 0.5043], ["N", 0.9842, 0.5556, 0.1024], ["O", 0.8311, 0.4449, 0.9026], ["Ga", 0.0106, 0.9749, 0.5133], ["Ga", 0.6341, 0.1447, 0.6254], ["O", 0.4473, 0.6889, 0.5119], ["O", 0.5388, 0.8948, 0.4129], ["O", 0.1742, 0.1797, 0.3811], ["Ga", 0.8887, 0.2047, 0.0934], ["O", 0.12, 0.0412, 0.609], ["O", 0.3212, 0.1915, 0.6022], ["O", 0.8492, 0.6881, 0.8967], ["O", 0.1448, 0.9618, 0.2021], ["Ga", 0.3699, 0.9399, 0.9807]]}, "structure_after_r2scan": {"lattice_angstrom": [[12.182, 0.319, -0.039], [0.319, 11.674, 0.205], [-0.039, 0.205, 11.576]], "sites_fractional": [["O", 0.0017, 0.6738, 0.3892], ["O", 0.2094, 0.6187, 0.457], ["N", 0.0892, 0.0587, 0.9326], ["O", 0.7729, 0.3013, 0.4409], ["Ga", 0.2087, 0.1185, 0.8516], ["O", 0.237, 0.6445, 0.1349], ["Ga", 0.4005, 0.3089, 0.524], ["O", 0.7556, 0.9567, 0.2835], ["Ga", 0.871, 0.2167, 0.566], ["O", 0.9106, 0.7878, 0.1454], ["O", 0.3539, 0.6222, 0.9452], ["O", 0.8746, 0.2158, 0.9288], ["Ga", 0.3465, 0.6478, 0.3785], ["N", 0.7101, 0.889, 0.0231], ["Ga", 0.5592, 0.9271, 0.7748], ["N", 0.5218, 0.0684, 0.7053], ["Ga", 0.9571, 0.6997, 0.0185], ["Ga", 0.2315, 0.5068, 0.5863], ["Ga", 0.8693, 0.7306, 0.4845], ["Ga", 0.6189, 0.2587, 0.4103], ["Ga", 0.4006, 0.5802, 0.122], ["Hf", 0.1656, 0.0911, 0.0941], ["Ga", 0.3428, 0.5157, 0.8227], ["Ga", 0.4898, 0.5643, 0.6067], ["O", 0.0408, 0.2134, 0.1384], ["Ga", 0.1352, 0.5274, 0.1301], ["Ga", 0.2326, 0.9232, 0.324], ["O", 0.5851, 0.8052, 0.2208], ["Ga", 0.9787, 0.4344, 0.6709], ["O", 0.8876, 0.0513, 0.0877], ["N", 0.4282, 0.5584, 0.2828], ["Ga", 0.1238, 0.2821, 0.2564], ["O", 0.1431, 0.8887, 0.4462], ["N", 1.0, 0.2852, 0.6198], ["Hf", 0.2928, 0.3259, 0.0107], ["O", 0.2751, 0.011, 0.7573], ["Ga", 0.4966, 0.6926, 0.8758], ["Ga", 0.3291, 0.1718, 0.3014], ["O", 0.9695, 0.8259, 0.5456], ["O", 0.5577, 0.2894, 0.5626], ["O", 0.6532, 0.6407, 0.8711], ["O", 0.1852, 0.3854, 0.5009], ["Ga", 0.21, 0.9182, 0.6383], ["Ga", 0.5546, 0.3544, 0.9327], ["N", 0.7546, 0.2249, 0.6777], ["O", 0.3549, 0.0149, 0.3145], ["O", 0.2162, 0.2663, 0.8732], ["N", 0.8231, 0.3328, 0.1649], ["O", 0.4018, 0.4144, 0.1147], ["O", 0.2335, 0.8563, 0.9487], ["O", 0.3328, 0.7976, 0.3193], ["Ga", 0.3801, 0.0683, 0.6524], ["Ga", 0.8111, 0.9229, 0.137], ["O", 0.63, 0.5192, 0.5893], ["O", 0.898, 0.5054, 0.3359], ["O", 0.348, 0.9318, 0.5707], ["O", 0.1521, 0.443, 0.2659], ["O", 0.1885, 0.4537, 0.0063], ["N", 0.2537, 0.2268, 0.162], ["Ga", 0.6741, 0.378, 0.643], ["O", 0.7498, 0.8728, 0.4952], ["Ga", 0.8779, 0.647, 0.2402], ["Ga", 0.8688, 0.4693, 0.0748], ["Ga", 0.7083, 0.8127, 0.6352], ["O", 0.6093, 0.4544, 0.0422], ["Ga", 0.4472, 0.4002, 0.2724], ["Hf", 0.803, 0.5841, 0.794], ["Ga", 0.6576, 0.5981, 0.0314], ["O", 0.771, 0.5873, 0.1323], ["O", 0.4567, 0.5978, 0.7578], ["N", 0.4863, 0.8546, 0.8939], ["O", 0.9756, 0.5579, 0.7783], ["N", 0.9326, 0.9177, 0.8719], ["O", 0.5214, 0.675, 0.0497], ["O", 0.8028, 0.6844, 0.6341], ["Hf", 0.1372, 0.2242, 0.5326], ["O", 0.6508, 0.1084, 0.4681], ["Ga", 0.9323, 0.066, 0.9236], ["Ga", 0.5709, 0.8424, 0.0597], ["Ga", 0.0825, 0.8974, 0.9054], ["Ga", 0.791, 0.3107, 0.8264], ["O", 0.5585, 0.8082, 0.6559], ["N", 0.215, 0.5344, 0.7402], ["O", 0.7835, 0.7106, 0.3544], ["Ga", 0.6745, 0.83, 0.3434], ["Ga", 0.2295, 0.7053, 0.9889], ["O", 0.6432, 0.3697, 0.8074], ["Ga", 0.7765, 0.0222, 0.4269], ["O", 0.8232, 0.4331, 0.7036], ["N", 0.4258, 0.2701, 0.3709], ["Ga", 0.7949, 0.8578, 0.8951], ["O", 0.714, 0.902, 0.7626], ["O", 0.3045, 0.077, 0.9849], ["O", 0.6036, 0.3466, 0.2755], ["Ga", 0.1007, 0.6402, 0.7646], ["Ga", 0.8614, 0.3546, 0.3261], ["O", 0.3833, 0.456, 0.5764], ["Ga", 0.4619, 0.8298, 0.5329], ["O", 0.0396, 0.5418, 0.5701], ["N", 0.9028, 0.0848, 0.4755], ["Ga", 0.4528, 0.8855, 0.2698], ["O", 0.4102, 0.3808, 0.8864], ["O", 0.6086, 0.2349, 0.0282], ["Hf", 0.0554, 0.4962, 0.4036], ["O", 0.0877, 0.7155, 0.9175], ["Ga", 0.6661, 0.3287, 0.133], ["O", 0.4348, 0.9113, 0.1093], ["O", 0.1524, 0.7731, 0.6636], ["O", 0.0109, 0.3174, 0.3721], ["Ga", 0.1015, 0.74, 0.4983], ["N", 0.9839, 0.5676, 0.1145], ["O", 0.823, 0.4523, 0.9246], ["Ga", 0.0107, 0.9751, 0.5108], ["Ga", 0.6308, 0.1449, 0.6326], ["O", 0.4235, 0.6816, 0.5155], ["O", 0.5383, 0.8834, 0.411], ["O", 0.1835, 0.1733, 0.3739], ["Ga", 0.8951, 0.2072, 0.0972], ["O", 0.1162, 0.0469, 0.5987], ["O", 0.3072, 0.2022, 0.5943], ["O", 0.8538, 0.702, 0.9038], ["O", 0.1543, 0.9598, 0.1943], ["Ga", 0.366, 0.9328, 0.967]]}, "run_times": ["r²SCAN and HSE06 on the channel's crystal in our DFT code (8 atoms): 118 s on 16 vCPUs (AMD EPYC).", "melt, quench and vibrations of the glass with PET-MAD, 6 runs (123 atoms): 2,699 to 3,093 s each on 4 vCPUs (AMD EPYC).", "r²SCAN relaxation of the glass in our DFT code, 6 runs (123 atoms): 178 to 800 s each on 16 vCPUs (AMD EPYC, Intel Xeon).", "levels of the glass in our DFT code, once with HSE06 and twice with dielectric-dependent PBE0, 6 runs (123 atoms): 485 to 1,873 s each on 16 vCPUs (AMD EPYC, Intel Xeon).", "melt and quench of the insulator on the channel with PET-MAD, 10 runs (277 atoms): 645 to 2,672 s each on 16 vCPUs (AMD EPYC, Intel Xeon).", "r²SCAN relaxation of the stack in our DFT code, 10 runs (277 atoms): 356 to 872 s each on 16 vCPUs (Intel Xeon)."]}